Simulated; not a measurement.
{"formula": "CuFeCrO4", "space_group": "P4_122", "property": "effective masses", "method": {"name": "r²SCAN+U without spin–orbit coupling or phonons, as the bare bands' conductivity masses, averaged over each edge's carriers at 300 K", "program": "The DFT code and BoltzTraP2 26.3.1"}, "notes": ["A carrier's mass is the harmonic mean over directions.", "The distance to the next band is the least at one k-point, among the states within 0.1 eV of the edge.", "A density-of-states mass is that of one band with both spins which would hold as many carriers.", "The moments are held in their order, which a real crystal may have lost at 300 K. Another order, even of nearly the same energy, can halve or double a heavy mass.", "These masses can depend strongly on the U, and with the same U two codes differed by a quarter in one of our tests. Real carriers in such a crystal may hop as small polarons, which are left out.", "The remaining notes are on the crystal's structure and ground state.", "r²SCAN binds monovalent Cu in oxides too weakly against divalent Cu and the metal, by about 0.1 eV for each Cu atom in our test against measurement. So it makes Cu₂O unstable against CuO and Cu, though the real one is stable.", "r²SCAN+U can choose the wrong magnetic order, or give one to a crystal that really has none."], "caution": "Some of these results are doubtful; see the notes after them.", "values": {"electron_mass_mₑ": 1.4, "electron_masses_by_direction_mₑ": {"in the ab plane": 1.1, "along c": 3.4}, "electron_density_of_states_mass_mₑ": 0.92, "effective_density_of_conduction_states_at_300_K_per_cm3": 2.2e+19, "conduction_bottom_at": "M", "distance_to_the_next_conduction_band_of_its_spin_eV": 0.03, "distance_to_the_conduction_bottom_of_the_other_spin_eV": 1.02, "hole_mass_mₑ": 8.7, "hole_masses_by_direction_mₑ": {"in the ab plane": 9.7, "along c": 7.2}, "hole_density_of_states_mass_mₑ": 4.9, "effective_density_of_valence_states_at_300_K_per_cm3": 2.7e+20, "valence_top_at": "M", "distance_to_the_next_valence_band_of_its_spin_eV": 0.0, "distance_to_the_valence_top_of_the_other_spin_eV": 0.48}, "structure": {"cell": {"a": 5.796, "c": 8.633}, "sites": [["Cu", "4a", 0, 0.246, 0], ["Fe", "4c", 0.252, 0.252, 0.375], ["Cr", "4b", 0.5, 0.2459, 0], ["O", "8d", 0.0204, 0.254, 0.7397], ["O", "8d", 0.2543, 0.4851, 0.9856]], "relaxed_in": "r²SCAN+U (U = 2.5 eV on Fe and 1 eV on Cr)", "starting_structure": "a calculated one from the Open Quantum Materials Database"}, "ground_state": {"method": "r²SCAN+U", "program": "dft", "energy_above_hull_meV_per_atom": 39, "magnetic_order": "ferrimagnetic"}, "notes_on_the_results": {"notes": ["HSE06 puts the valence top at A, so the holes' masses may differ from these.", "The gap of these bands, 0.51 eV, is well under HSE06's, 3.15, but HSE06 can overstate the gaps of such compounds, so either may be the nearer.", "The real crystal may be a metal, without these band edges.", "The remaining notes are on the crystal's structure and ground state.", "The crystal has moments on Cu, which has no U, and in our tests on such compounds the gap in r²SCAN+U was typically a third of HSE06's."], "on_the_method": {"known_error": "We have no test on magnets or on bands as narrow as its holes', whose masses depend strongly on the functional and the U, and whose real carriers often hop as small polarons."}}, "run_times": {"this_property": ["r²SCAN+U single point with band energies, 5 runs (28 atoms, 150 k-points, spin-polarised): from 22 s (bands at 24 k-points) to 4.4 min (bands at 320 k-points) on 16 vCPUs, summing to 8.8 min.", "BoltzTraP2, band interpolation and Boltzmann transport (28 atoms, 10 bands, 120 irreducible k-points): 4 s on 4 vCPUs (AMD EPYC).", "Together these used 2.4 vCPU-hours."]}}